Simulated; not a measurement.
{"formula": "FeAmI6", "space_group": "C2/m", "property": "orbital make-up of the electronic states", "method": {"name": "r²SCAN+U+rVV10 (U = 2.5 eV on Fe), with Löwdin's projections of the states", "program": "our DFT code", "known_error": "In our tests on eleven compounds of Cr to Ni, VASP's U, which acts on other orbitals than our DFT code's, gave the d states 1 to 9 points more of the valence edge, in one made the lowest empty state another band's, and moved the d states' centre up by up to 0.4 eV and the anion's p down by up to 0.6 in the five where those were compared, while another choice of orbitals often changes a share by 10 to 60% of itself."}, "notes": ["Our DFT code projects the states on free atoms' orbitals, made orthogonal by Löwdin's method, and our own script averages over energy, so counts and shares are approximate.", "A shell's centre is the mean energy of the middle 80% of its filled states, over all its element's atoms, and its marks are the means around their 10% and 90% points. Its count includes its share of the bonds, so a formally empty shell has one too.", "Energies are from the Fermi level, and states are counted down to −12 eV, or −17 for Am 6d and I 5p. A shell may have gaps between its marks, so its centre is a mean and needn't be a level. Weight in a distant band can pull a mark far out, and the centre too.", "The U lowers the filled states of the shell that it acts on and raises the empty ones, so these figures depend on its size.", "In reality the 5f states of Am are much changed by spin–orbit coupling and by correlation, which are left out, so their figures are only a rough guide.", "Densities of states are of both spins, and are converged to about 5%, except beside narrow peaks and in dips. Those at the Fermi level are averaged over about 0.1 eV, so beside a steep edge they take in its tail.", "The rest of the states lies in shells that aren't named, such as most elements' outer s, or in no orbital, as between the atoms. Most metals' empty p shells aren't projected on, so their neighbours' counts and shares take in part of that weight.", "The d shell of Am is wide enough to take in part of the neighbours' states, so its weight in the filled states and at the Fermi level can be too high.", "These states are calculated without spin–orbit coupling, which would split I 5p.", "The remaining notes are on the crystal's structure and ground state.", "Nearly all the compounds of Am from which the hull is built are copies of like elements' compounds, so a missing competing phase is likelier than usual.", "A partly filled 5f shell has several states in r²SCAN, and a calculation can end in one that is up to 0.1 eV per atom above the lowest, with another gap and another ranking of the magnetic orders. In our tests against measurement, r²SCAN bound trivalent americium too weakly, by about 0.8 eV for each Am atom, and tetravalent by 0.4. So it can make americium divalent where it really isn't.", "The ground state's moments on americium are the spins alone, without the orbital moments that spin–orbit coupling brings. In trivalent americium, the usual kind, the orbital moment cancels the spin, so americium may really have no moment.", "r²SCAN puts the filled 5f levels of americium too high and the empty ones too low, which can close a gap, and then makes its magnetic order unreliable.", "r²SCAN+U+rVV10 can choose the wrong magnetic order, or give one to a crystal that really has none."], "caution": "The crystal's structure or ground state is in some doubt; see the notes after the results.", "structure": {"cell": {"a": 7.189, "b": 12.552, "c": 6.899, "beta": 89.8}, "sites": [["Fe", "2a", 0, 0, 0], ["Am", "2c", 0, 0, 0.5], ["I", "4i", 0.3281, 0, 0.7693], ["I", "8j", 0.1609, 0.1651, 0.2324]], "relaxed_in": "r²SCAN+U+rVV10 (U = 2.5 eV on Fe)", "starting_structure": "a guess, made by putting other elements into another crystal's structure, with its cell estimated from like compounds, by learned potentials and a fit to DFT's volumes"}, "values": {"filled_shells": {"Fe 3d": {"electrons_per_atom": 6.3, "centre_eV": -4.59, "lower_mark_eV": -5.7, "upper_mark_eV": -1.1}, "Am 6d": {"electrons_per_atom": 2.3, "centre_eV": null, "lower_mark_eV": null, "upper_mark_eV": -1.2}, "Am 5f": {"electrons_per_atom": 6.4, "centre_eV": -1.13, "lower_mark_eV": -1.9, "upper_mark_eV": -0.6}, "I 5p": {"electrons_per_atom": 5.2, "centre_eV": -1.77, "lower_mark_eV": -3.3, "upper_mark_eV": -0.6}}, "states_at_the_fermi_level_per_eV_per_atom": 0.51, "mean_states_per_eV_per_atom_in_ranges_from_the_fermi_level": {"−1.5 to 0 eV": 1.64, "−0.3 to 0 eV": 0.54, "0 to 0.3 eV": 0.65, "0 to 1.5 eV": 0.17}, "shares_at_the_fermi_level_percent": {"I 5p": 56, "Am 5f": 40, "Fe 3d": 3, "the rest": 1}, "states_at_the_fermi_level_per_eV_per_atom_of_its_element": {"Fe 3d": 0.11, "Am 6d": 0.014, "Am 5f": 1.62, "I 5p": 0.38}}, "ground_state": {"method": "r²SCAN+U+rVV10", "program": "our DFT code", "energy_above_hull_meV_per_atom": 86, "magnetic_order": "ferrimagnetic", "kind_of_order_is_decided_in_this_method": false}, "notes_on_the_results": {"notes": ["Part of Am 6d lies far down, among the s bands, which pull its lower mark down to −12.1 eV, and can pull its centre too, which comes out at −4.09 eV, so neither is given as a value.", "Within 1.5 eV of the Fermi level the density of states, per eV and atom and averaged over about 0.1 eV, is highest (2.67) at −0.90 eV. It stays above half of that from −2.08 to −0.48 eV, which reaches beyond those 1.5 eV. Within 1.5 eV of the Fermi level it is lowest (0.000) at +1.15 eV.", "The remaining notes are on the crystal's structure and ground state.", "The crystal's structure is within 0.1 Å of space group P-31m.", "The magnetic order is undecided, since the runs disagree on how the lowest states rank.", "Against the structure on which the magnetic orders were first compared, the lowest one's relaxation strains the crystal by up to 3.5%.", "The electrons with a U may settle in several states, and this is the lowest that a search found in this cell.", "The crystal comes out as a metal with its U, which suits insulators: a U favours moments, and an order of charges or orbitals that would open a gap can be missed."]}, "run_times": {"this_property": ["Our DFT code, r²SCAN+U+rVV10 single point with density of states (8 atoms, 180 k-points, 1,210-point k-mesh for the density of states, spin-polarised): 3.8 min on 16 vCPUs (Intel Xeon)."]}}